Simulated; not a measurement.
{"formula": "Al2GeO5", "space_group": "P-1", "property": "point defect", "of": {"defect": "interstitial Ge"}, "method": {"name": "HSE06 supercell at one k-point, with the atoms held where r²SCAN left them after a search in PBEsol, and corrected for its size", "program": "VASP 6.6.1, with our DFT code for the band gap and the permittivities, and pydefect 0.10.1 for the correction"}, "notes": ["Charges from +4 to 0 were calculated, in a supercell of 96 atoms whose images lie 9.8 Å apart. There, at one mean-value k-point, away from Γ, VASP relaxed 19 defect structures with PBEsol, and then, with r²SCAN, the best at each charge that the defect held. A relaxation stops, often at its first step in the second functional, once it is predicted to gain under 4 meV more in the first or 8 meV in the second, and that gain is counted. One that runs out of steps may have up to 50 meV left. The size correction (after Kumagai and Oba) uses a static permittivity of 8.0 to 9.1 by axis.", "Only its likeliest places were calculated, so a lower one may have been missed. Only the nearest neighbours are listed, so longer bonds may be left out.", "The remaining notes are on the crystal's structure and ground state.", "The gap in r²SCAN is typically 20 to 30% too narrow, by our tests."], "caution": "Some of these results are doubtful; see the notes after them.", "structure": {"cell": {"a": 5.641, "b": 7.262, "c": 8.03, "alpha": 73.91, "beta": 89.86, "gamma": 78.86}, "sites": [["Al", "2i", 0.0446, 0.3177, 0.2971], ["Al", "2i", 0.1409, 0.9025, 0.3898], ["Al", "2i", 0.3392, 0.1078, 0.0885], ["Al", "2i", 0.4484, 0.7083, 0.6974], ["Ge", "2i", 0.2059, 0.7015, 0.066], ["Ge", "2i", 0.309, 0.2944, 0.6679], ["O", "2i", 0.048, 0.2918, 0.0597], ["O", "2i", 0.0583, 0.2833, 0.5475], ["O", "2i", 0.1367, 0.8826, 0.631], ["O", "2i", 0.1639, 0.8989, 0.159], ["O", "2i", 0.2519, 0.5117, 0.7326], ["O", "2i", 0.258, 0.4882, 0.2438], ["O", "2i", 0.3215, 0.1185, 0.3183], ["O", "2i", 0.3732, 0.1029, 0.8625], ["O", "2i", 0.4425, 0.7256, 0.4607], ["O", "2i", 0.4465, 0.7171, 0.9284]], "relaxed_in": "r²SCAN", "starting_structure": "a guess, made by putting other elements into another crystal's structure, and relaxing or resizing it with learned potentials"}, "values": {"host_band_gap_eV": 6.04, "stable_charges": [4, 2, 0], "further_charges_may_be_stable": true, "transition_levels": [{"charges": "+4/+2", "above_valence_band_eV": 3.25, "below_conduction_band_eV": 2.79}, {"charges": "+2/0", "above_valence_band_eV": 4.56, "below_conduction_band_eV": 1.48}]}, "ground_state": {"method": "r²SCAN", "program": "our DFT code", "energy_above_hull_meV_per_atom": 0, "magnetic_order": "none"}, "notes_on_the_results": {"notes": ["VASP then ran HSE06 on five of the defect's structures and on the perfect cell, with the atoms held. Those are the states that were stable in r²SCAN or might become so, and the hybrid hasn't tested any other charge. The valence-band top is the perfect cell's highest level, moved by r²SCAN's step from its k-point to the true top, and the gap of 6.0 eV is HSE06's by our DFT code.", "As the Fermi level rises through the gap, the defect's charge goes from +4 to +2, then 0. (+4/+2) lies 3.25 eV above the valence-band top and 2.79 eV below the conduction-band bottom. It takes more than one electron at once (negative U), and there the charge +3 lies 0.25 eV higher. (+2/0) lies 4.56 eV above the valence-band top and 1.48 eV below the conduction-band bottom. It takes more than one electron at once (negative U), and there the charge +1 lies 0.10 eV higher. No negative state was found to be stable in the gap.", "Counting from the valence-band top, the study from r²SCAN's energies, in the same gap, has (+4/+2) at 3.30 eV; (+2/0) at 4.57 eV.", "At a charge of +2, it has 5 O at 1.87 to 2.25 Å, and one Ge atom has moved 1.6 Å away from it. At a charge of 0, it has 4 O at 1.89 to 2.25 Å, and one Ge atom has moved 1.4 Å away from it. At a charge of +4, it has 6 O at 1.80 to 2.00 Å, and one Ge atom has moved 1.5 Å away from it.", "No run was made at a negative charge, since the search stops where PBEsol shows no level of the defect's own for more electrons, so such a state isn't ruled out.", "HSE06 often makes so wide a gap too narrow, by a few tenths of an eV or, in the widest, by over 2 eV, so levels may lie further from one edge or both than is given, and one just inside the true gap may be missed."], "on_the_method": {"known_error": "This sort of defect wasn't checked systematically, but donors' levels deeper than 0.1 eV were 0.3 eV from measured ones on average, and anion vacancies' 0.5 eV."}}, "run_times": {"this_property": ["Our DFT code, r²SCAN single point (32 atoms, 36 k-points): 13 s on 16 vCPUs (Intel Xeon).", "Our DFT code, HSE06 single point with band energies (32 atoms, 18 k-points, bands at 1 k-point): 76 s on 16 vCPUs (Intel Xeon).", "Our DFT code, r²SCAN single point with band energies (32 atoms, 60 k-points, bands at 4 k-points): 10 s on 16 vCPUs (Intel Xeon).", "Our DFT code, r²SCAN DFPT Γ-point phonons, permittivity and Born charges with their ground state (32 atoms, 36 k-points, further k-points of its own for the field's response): 1.8 min on 16 vCPUs (AMD EPYC).", "pydefect, finite-size charge corrections, 22 runs: 2 to 4 s each on 4 vCPUs, summing to 48 s.", "Its runs, timed or not, include those on the perfect crystal, and the semilocal search for the defect's structures."]}}